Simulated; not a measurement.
{"formula": "RbSnF3", "space_group": "Pmmn", "property": "band gap", "method": {"name": "HSE06, without phonons or spin–orbit coupling, but for the values that name the coupling", "program": "our DFT code"}, "notes": ["HSE06's band edges were sought on its k-mesh, at points where the ground state's bands lie at or near their edges, and where its own levels pointed to a narrower gap. So a place that symmetry doesn't fix is usually taken from those bands, and is only rough.", "The change that spin–orbit coupling makes to the gap is from HSE06 made self-consistent with it.", "Coordinates of k are in the reciprocal axes of the conventional cell."], "caution": "The crystal's structure or ground state is in some doubt; see the notes after the results.", "structure": {"origin_choice": 2, "cell": {"a": 4.34, "b": 6.101, "c": 7.818}, "sites": [["Rb", "2a", 0.25, 0.25, 0.124], ["Sn", "2a", 0.25, 0.25, 0.626], ["F", "2b", 0.25, 0.75, 0.302], ["F", "4e", 0.25, 0.0159, 0.8098]], "relaxed_in": "r²SCAN+rVV10", "starting_structure": "a calculated one from the Alexandria database"}, "values": {"band_gap_eV": 4.54, "gap_type": "indirect", "valence_top_at": "near k = (0.32, 0, 0.5)", "conduction_bottom_at": "zone-boundary point k = (0.5, 0.5, 0.5)", "least_direct_gap_eV": 4.72, "least_direct_gap_at": "zone-boundary point k = (0.5, 0.5, 0.5)", "band_gap_with_spin_orbit_eV": 4.53, "least_direct_gap_with_spin_orbit_eV": 4.71}, "ground_state": {"method": "r²SCAN+rVV10", "program": "our DFT code", "energy_above_hull_meV_per_atom": 17, "band_gap_eV": 3.88, "band_gap_with_spin_orbit_eV": 3.87, "magnetic_order": "none"}, "repeats": [{"of": "relaxation and ground state", "report": ["VASP relaxed RbSnF₃ again in r²SCAN+rVV10, from our DFT code's structure but with its own starting spins, with VASP's own PAW files and energies of the elements. Our DFT code's values are in brackets.", "It has space group Pmmn, with a = 4.345 Å (4.340 Å), b = 6.101 Å (6.101 Å), c = 7.818 Å (7.818 Å), and no atom shifted by more than 0.013 Å within the cell.", "Formation energy: −2.734 eV per atom (−2.728).", "Volume: 20.72 Å³ per atom (20.70).", "Gap in HSE06: 4.55 eV (4.54).", "Gap in r²SCAN+rVV10: 3.90 eV (3.88).", "For the gap, VASP ran HSE06 on a coarse k-mesh. Its gap is corrected by the change in our DFT code's from that mesh to the ground state's, which is under 0.01 eV."], "run_times": {"this_calculation": ["The learned potential PET-OMat, finite-difference Hessian to precondition DFT's relaxation, 2 runs (10 atoms): 8 to 13 s each on 4 vCPUs.", "Our DFT code, HSE06 single point with band energies (10 atoms, 18 k-points, bands at 2 k-points): 12 s on 16 vCPUs (Intel Xeon)."]}}], "notes_on_the_results": {"notes": ["The remaining notes are on the crystal's structure and ground state.", "The crystal's relaxation moved far from the starting structure.", "The crystal's relaxation began in space group P2_1/m with 10 atoms in the primitive cell, and ended within 0.03 Å of the higher symmetry of space group Pmmn.", "Another structure of this formula, a measured one (COD 1562485) in space group P2_1/c, lies 11 meV per atom below the crystal."], "on_the_method": {"known_error": "In our tests on ten ionic halides to which it gave 4 to 6 eV, HSE06 was 1.1 to 2.6 eV narrower than the measured band gap."}}, "run_times": {"this_property": ["Our DFT code, HSE06 single point with band energies, 2 runs (10 atoms): 12 s (24 k-points, bands at 2 k-points) and 19 s (36 k-points, bands at 6 k-points) on 16 vCPUs (Intel Xeon).", "Our DFT code, HSE06+SOC single point with band energies (10 atoms, 24 k-points, bands at 2 k-points): 91 s on 16 vCPUs (Intel Xeon).", "Together these used 33 vCPU-minutes."]}}